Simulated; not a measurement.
{"formula": "VRu3Si2", "space_group": "P4/mmm", "property": "magnetic ordering temperature, exchange couplings and magnons", "method": {"name": "r²SCAN linear response, with a classical Monte Carlo", "program": "The DFT code and UppASD 6.0.2"}, "notes": ["The spins are turned slightly, with all the electrons free to relax, and the energy is mapped on E = −Σ J e·e over pairs of unit vectors, so a positive J favours parallel spins.", "The model leaves out anisotropy, which can hold a collinear order against a small gain.", "The Curie–Weiss temperature is much rougher than an ordering temperature, and can have the wrong sign where couplings compete.", "A coupling's neighbours are the number of such pairs that an atom of its first site has, on average.", "The remaining notes are on the crystal's structure and ground state.", "r²SCAN can give a metal moments that are too large, or that the real one lacks, and can choose the wrong order."], "caution": "Some of these results are doubtful; see the notes after them.", "structure": {"cell": {"a": 2.921, "c": 8.937}, "sites": [["V", "1a", 0, 0, 0], ["Ru", "1d", 0.5, 0.5, 0.5], ["Ru", "2h", 0.5, 0.5, 0.1785], ["Si", "2g", 0, 0, 0.335]], "relaxed_in": "r²SCAN", "starting_structure": "a calculated one from the Alexandria database"}, "values": {"curie_temperature_K": null, "mean_field_temperature_K": null, "curie_weiss_temperature_K": 546, "model_keeps_the_order": false, "magnon_bandwidth_meV": null, "mean_spins_with_what_they_induce_μB": {"V": 1.15}, "chief_couplings": [{"pair": "V–V", "distance_Å": 2.92, "neighbours": 4, "J_meV": 39.7}, {"pair": "V–V", "distance_Å": 4.13, "neighbours": 4, "J_meV": 6.5}, {"pair": "V–V", "distance_Å": 5.84, "neighbours": 4, "J_meV": -2.2}, {"pair": "V–V", "distance_Å": 6.53, "neighbours": 8, "J_meV": -2.9}, {"pair": "V–V", "distance_Å": 8.94, "neighbours": 2, "J_meV": -1.1}]}, "ground_state": {"method": "r²SCAN", "program": "dft", "energy_above_hull_meV_per_atom": 63, "magnetic_order": "ferromagnetic", "kind_of_order_is_decided_in_this_method": false}, "notes_on_the_results": {"notes": ["In this calculation it is a metal.", "All of one atom's couplings add up to: V +141 meV. The model fades them out between 12 and 24 Å, and each sum is of the faded ones, though the chief couplings are given whole.", "Cooled in UppASD, the model ends in a spiral with a period of about 15 Å, 3.7 meV per spin below this order. That gain is 4.9% of the cooled state's energy. In that state the V–V pairs at 2.92 Å that are parallel in this order have a mean cosine of +0.89, and the V–V pairs at 6.53 Å that are parallel in this order have a mean cosine of +0.50.", "In a classical Monte Carlo (UppASD) the cooled state orders at 145 K, against 574 K in mean field. Since that state isn't the collinear order that was calculated, neither of its temperatures is given as a value. Couplings from small turns may not hold so far from the calculated order, so they suggest only that turning some spins would lower it. Moments this small change their size as they turn, which the model leaves out, so the temperatures may be wrong by a factor of two or more.", "The response is on a k-mesh of 1,152 points, with a smearing of 0.1 eV.", "A metal's distant couplings converge slowly. In our test on 142 metals of up to 16 atoms, by the force theorem, a k-mesh 1.5 times as fine, with the couplings faded out by 36 Å, changed the mean-field temperature by a median 1%. It changed those stiffnesses and magnon speeds that we would give as values by a median 3%, and one in ten by over 14%, and it reversed the order's stability against small turns in 9 of the metals.", "The remaining notes are on the crystal's structure and ground state.", "The magnetic order is undecided, since the lowest states are too close to rank with confidence."]}, "run_times": {"this_property": ["r²SCAN single point (6 atoms, 243 k-points, spin-polarised, light settings): 5 s on 4 vCPUs (Intel Xeon).", "r²SCAN single point with exchange couplings (6 atoms, 1,152 k-points, spin-polarised): 8.4 min on 4 vCPUs (Intel Xeon).", "UppASD, classical Heisenberg Monte Carlo temperature scan with the model's ground state (1 spin and 388 couplings per cell, supercells of some thousands of spins): 14 min on 2 vCPUs (AMD EPYC).", "Together these used 61 vCPU-minutes."]}}